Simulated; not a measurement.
{"formula": "Mg4TeSe3", "space_group": "R3m", "property": "point defect", "of": {"defect": "Br on Se's site", "site": ["Se", "3a", 0, 0, 0.5547]}, "method": {"name": "HSE06 supercell at one k-point, with the atoms held where r²SCAN+rVV10 left them after a search in PBEsol, and corrected for its size", "program": "VASP 6.6.1, with our DFT code for the band gap and the permittivities, and pydefect 0.10.1 for the correction", "known_error": "Twenty donors' levels were 0.13 eV from measured ones on average, but the eight deeper than 0.1 eV were 0.3 off and the worst 1.2."}, "notes": ["Only the nearest neighbours are listed, so longer bonds may be left out.", "The remaining notes are on the crystal's structure and ground state.", "The gap in r²SCAN+rVV10 is typically 20 to 30% too narrow, by our tests.", "With spin–orbit coupling a gap in r²SCAN+rVV10 is usually too narrow, so it needn't be nearer the real one than the gap without."], "caution": "Some of these results are doubtful; see the notes after them.", "values": {"host_band_gap_eV": 2.46, "stable_charges": [1, 0], "transition_levels": [{"charges": "+1/0", "above_valence_band_eV": 2.39, "below_conduction_band_eV": 0.06, "kind": "shallow donor"}]}, "structure": {"cell": {"a": 4.278, "c": 42.023}, "sites": [["Mg", "3a", 0, 0, 0], ["Mg", "3a", 0, 0, 0.2403], ["Mg", "3a", 0, 0, 0.4936], ["Mg", "3a", 0, 0, 0.7467], ["Te", "3a", 0, 0, 0.3065], ["Se", "3a", 0, 0, 0.0611], ["Se", "3a", 0, 0, 0.5547], ["Se", "3a", 0, 0, 0.8078]], "relaxed_in": "r²SCAN+rVV10", "starting_structure": "a calculated one, made by putting other elements into a structure from the Materials Project or the Crystallography Open Database and relaxing it with the learned potential PET-OMat"}, "ground_state": {"method": "r²SCAN+rVV10", "program": "our DFT code", "energy_above_hull_meV_per_atom": 37, "magnetic_order": "none"}, "notes_on_the_results": {"notes": ["Charges from +1 to −1 were calculated, in a supercell of 56 atoms whose images lie 11.3 Å apart. There, at one mean-value k-point, away from Γ, VASP relaxed 13 defect structures with PBEsol, and then, with r²SCAN+rVV10, the best at each charge that the defect held. A relaxation stops, often at its first step in the second functional, once it is predicted to gain under 4 meV more in the first or 8 meV in the second, and that gain is counted. One that runs out of steps may have up to 50 meV left. The size correction (after Kumagai and Oba) uses a static permittivity of 6.9. Of three sites it is on the one that is lowest at a charge of +1, by 0.06 and 0.11 eV in PBEsol. Its other charges were started only there, and on another site its levels may differ.", "VASP then ran HSE06 on two of the defect's structures and on the perfect cell, with the atoms held. Those are the states that were stable in r²SCAN or might become so, and the hybrid hasn't tested any other charge. The valence-band top is the perfect cell's highest level, moved by r²SCAN's step from its k-point to the true top, and the gap of 2.5 eV is HSE06's by our DFT code. These values leave out spin–orbit coupling, which narrows the ground state's gap by 0.27 eV.", "As the Fermi level rises through the gap, the defect's charge goes from +1 to 0. (+1/0) is shallow: no deeper state of its electron was found, and a hydrogen-like model with a calculated band mass of 0.22 free-electron masses binds it by roughly 0.063 eV. No negative state was found to be stable in the gap.", "Counting from the valence-band top, the study from r²SCAN+rVV10's energies, in the same gap, has (+1/0) shallow, about 0.063 eV from the conduction-band bottom by a hydrogen-like model.", "At a charge of +1, it has 4 Mg at 2.75 to 2.84 Å, where Se had 4 Mg at 2.57 to 2.60 Å.", "A shallow level's depth isn't the hybrid's own, since the model takes its mass and permittivity from the study in r²SCAN. HSE06 often makes so wide a gap too narrow, by a few tenths of an eV or, in the widest, by over 2 eV, so levels may lie further from one edge or both than is given, and one just inside the true gap may be missed."]}, "run_times": {"this_property": ["Our DFT code, r²SCAN single point, 2 runs (8 atoms): 5 s (49 k-points) and 6 s (196 k-points) on 4 vCPUs (AMD EPYC 9R45).", "Our DFT code, r²SCAN single point with band energies, 3 runs (8 atoms): from 6 s (49 k-points, bands at 8 k-points) to 15 s (49 k-points, bands at 41 k-points) on 4 vCPUs, summing to 30 s.", "Our DFT code, HSE06 single point with band energies (8 atoms, 49 k-points, bands at 1 k-point): 48 s on 16 vCPUs (Intel Xeon).", "Our DFT code, r²SCAN DFPT Γ-point phonons, permittivity and Born charges with their ground state (8 atoms, 100 k-points, further k-points of its own for the field's response): 5 s on one H100 GPU.", "pydefect, finite-size charge corrections, 13 runs: 1 to 3 s each on 4 vCPUs, summing to 27 s.", "Its runs, timed or not, include those on the perfect crystal, and the semilocal search for the defect's structures."]}}